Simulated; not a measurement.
{"formula": "TiZn2Sn", "space_group": "P4/mmm", "property": "electric field gradients and quadrupole couplings", "method": {"name": "r²SCAN", "program": "dft", "known_error": "In our tests on 74 crystals, 83 quadrupole couplings of various elements lay typically 10% from the measured ones, and within 25% four times in five, though small ones can be far off."}, "notes": ["The gradients are for atoms at rest. Vzz is the tensor's principal value of largest size. A coupling is the size of eQVzz/h, for the isotope's tabulated quadrupole moment Q (Stone, IAEA, INDC(NDS)-0833, 2021).", "Spin–orbit coupling is left out, which can move the gradients at and beside Sn. In our tests it moved some heavy elements' by next to nothing, and Bi's in Bi₂Se₃ by over half.", "The remaining notes are on the crystal's structure and ground state.", "r²SCAN puts grey tin, the reference for Sn, about 0.1 eV per atom too far below white tin, the metal (against the real difference in Mehl et al., arXiv:2010.07168). So a metal's formation energy can be about 0.1 eV too high for each Sn atom, as our fit to measured intermetallics also finds, with a wide scatter. That changes its energy above the hull only where elemental Sn is a competing phase."], "caution": "Some of these results are doubtful; see the notes after them.", "structure": {"cell": {"a": 4.024, "c": 4.089}, "sites": [["Ti", "1a", 0, 0, 0], ["Zn", "2e", 0, 0.5, 0.5], ["Sn", "1c", 0.5, 0.5, 0]], "relaxed_in": "r²SCAN", "starting_structure": "a calculated one from the Alexandria database"}, "values": {"sites": {"Ti": {"Vzz_1e21_V_per_m2": -1.59, "asymmetry": 0.0, "isotope": "49Ti", "quadrupole_coupling_size_MHz": 9.5, "highest_NQR_line_MHz": 2.04}, "Zn": {"Vzz_1e21_V_per_m2": 4.33, "asymmetry": 0.7, "Vzz_axis": "at right angles to c", "isotope": "67Zn", "quadrupole_coupling_size_MHz": 12.8, "highest_NQR_line_MHz": 3.55}, "Sn": {"Vzz_1e21_V_per_m2": 16.6, "asymmetry": 0.0}}}, "ground_state": {"method": "r²SCAN", "program": "dft", "energy_above_hull_meV_per_atom": 31, "magnetic_order": "none"}, "notes_on_the_results": {"notes": ["At Ti and Sn, a coarser mesh of k-points may change the gradient by up to a quarter, or by 0.04 × 10²¹ V/m² where it is small."]}, "run_times": {"this_property": ["r²SCAN single point with electric field gradients (4 atoms, 14,896 k-points): 17 s on 16 vCPUs (AMD EPYC).", "r²SCAN single point with electric field gradients (4 atoms, 5,600 k-points): 26 s on 4 vCPUs (AMD EPYC).", "Together these used 6.3 vCPU-minutes."]}}